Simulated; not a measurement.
{"formula": "Sr3SnN", "space_group": "Cmmm", "property": "electric field gradients and quadrupole couplings", "method": {"name": "r²SCAN+rVV10", "program": "dft", "known_error": "In our tests on 74 crystals, 83 quadrupole couplings of various elements lay typically 10% from the measured ones, and within 25% four times in five, though small ones can be far off."}, "notes": ["The gradients are for atoms at rest. Vzz is the tensor's principal value of largest size. A coupling is the size of eQVzz/h, for the isotope's tabulated quadrupole moment Q (Stone, IAEA, INDC(NDS)-0833, 2021). A site's number counts its element's sites in the structure's order.", "Spin–orbit coupling is left out, which can move the gradients at and beside Sn. In our tests it moved some heavy elements' by next to nothing, and Bi's in Bi₂Se₃ by over half."], "caution": "Some of these results are doubtful; see the notes after them.", "values": {"sites": {"Sr1": {"Vzz_1e21_V_per_m2": -21.0, "asymmetry": 0.14, "isotope": "87Sr", "quadrupole_coupling_size_MHz": 155, "highest_NQR_line_MHz": 25.7}, "Sr2": {"Vzz_1e21_V_per_m2": 7.86, "asymmetry": 0.23, "isotope": "87Sr", "quadrupole_coupling_size_MHz": 58.0, "highest_NQR_line_MHz": 9.62}, "Sr3": {"Vzz_1e21_V_per_m2": -16.6, "asymmetry": 0.56, "isotope": "87Sr", "quadrupole_coupling_size_MHz": 122, "highest_NQR_line_MHz": 19.9}, "Sn": {"Vzz_1e21_V_per_m2": 24.5, "asymmetry": 0.44}, "N": {"Vzz_1e21_V_per_m2": 1.78, "asymmetry": 0.27, "Vzz_axis": "along c (towards a neighbouring Sr)", "isotope": "14N", "quadrupole_coupling_size_MHz": 0.88, "highest_NQR_line_MHz": 0.718}}}, "structure": {"cell": {"a": 7.376, "b": 14.279, "c": 5.304}, "sites": [["Sr", "4e", 0.25, 0.25, 0], ["Sr", "4g", 0.2451, 0, 0], ["Sr", "4j", 0, 0.1463, 0.5], ["Sn", "4j", 0, 0.3874, 0.5], ["N", "4i", 0, 0.1257, 0]], "relaxed_in": "r²SCAN+rVV10", "starting_structure": "a calculated one from the Alexandria database"}, "ground_state": {"method": "r²SCAN+rVV10", "program": "dft", "energy_above_hull_meV_per_atom": 14, "magnetic_order": "none"}, "notes_on_the_results": {"notes": ["By Löwdin's projections, N's p orbital along the axis of Vzz holds 1.37 electrons, and the two across it 1.43 each on average. These counts move charge from anions to cations, so they compare only between sites with like neighbours, and to about 0.03 electron. In our tests an imbalance of under 0.2 electron followed the gradient poorly.", "At Sr1, Sr2, Sr3 and Sn, a coarser mesh of k-points may change the gradient by up to a quarter, or by 0.04 × 10²¹ V/m² where it is small.", "The remaining notes are on the crystal's structure and ground state.", "The ground state's bands, in r²SCAN+rVV10, touch or overlap only slightly, and that functional can close a real gap."]}, "run_times": {"this_property": ["r²SCAN+rVV10 single point with electric field gradients, 2 runs (10 atoms): 14 s (720 k-points) and 20 s (1,408 k-points) on 16 vCPUs (AMD EPYC).", "r²SCAN+rVV10 single point (10 atoms, 320 k-points): 15 s on 16 vCPUs (Intel Xeon).", "Together these used 13 vCPU-minutes."]}}